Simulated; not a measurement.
{"formula": "PdCrF6", "space_group": "R-3", "property": "effective masses", "method": {"name": "r²SCAN+U without spin–orbit coupling or phonons, as the bare bands' conductivity masses, averaged over each edge's carriers at 300 K", "program": "The DFT code and BoltzTraP2 26.3.1"}, "notes": ["A carrier's mass is the harmonic mean over directions.", "The distance to the next band is the least at one k-point, among the states within 0.1 eV of the edge.", "The masses are averaged over magnetic domains.", "The moments are held in their order, which a real crystal may have lost at 300 K. Another order, even of nearly the same energy, can halve or double a heavy mass.", "These masses can depend strongly on the U, and with the same U two codes differed by a quarter in one of our tests. Real carriers in such a crystal may hop as small polarons, which are left out.", "The remaining notes are on the crystal's structure and ground state.", "r²SCAN+U can choose the wrong magnetic order, or give one to a crystal that really has none."], "caution": "Some of these results are doubtful; see the notes after them.", "values": {"electron_mass_mₑ": 6.1, "electron_masses_by_direction_mₑ": {"in the ab plane": 6.3, "along c": 5.6}, "electron_density_of_states_mass_mₑ": 11, "effective_density_of_conduction_states_at_300_K_per_cm3": 9.3e+20, "distance_to_the_next_conduction_band_of_its_spin_eV": 0.45, "hole_mass_mₑ": 3.7, "hole_masses_by_direction_mₑ": {"in the ab plane": 3.6, "along c": 3.9}, "hole_density_of_states_mass_mₑ": 4.3, "effective_density_of_valence_states_at_300_K_per_cm3": 2.2e+20, "distance_to_the_next_valence_band_of_its_spin_eV": 0.14}, "structure": {"cell": {"a": 4.924, "c": 13.676}, "sites": [["Pd", "3a", 0, 0, 0], ["Cr", "3b", 0, 0, 0.5], ["F", "18f", 0.0211, 0.348, 0.0863]], "relaxed_in": "r²SCAN+U (U = 1 eV on Cr)", "starting_structure": "a calculated one from the Open Quantum Materials Database"}, "ground_state": {"method": "r²SCAN+U", "program": "dft", "energy_above_hull_meV_per_atom": 42, "magnetic_order": "antiferromagnetic"}, "notes_on_the_results": {"notes": ["The gap of these bands, 0.77 eV, is well under HSE06's, 2.38, but HSE06 can overstate the gaps of such compounds, so either may be the nearer.", "The magnetic cell is twice as large as the crystal's primitive cell. That folds the bands, so the next band can be the same one, brought from another wavevector.", "The remaining notes are on the crystal's structure and ground state.", "In its magnetic order, a distortion strains the crystal by up to 2.7% and shifts atoms by up to 0.07 Å, which is averaged out in the structure that is given.", "The crystal has moments on Pd, which has no U, and in our tests on such compounds the gap in r²SCAN+U was typically a third of HSE06's."], "on_the_method": {"known_error": "We have no test on magnets or on bands as narrow as its electrons' and holes', whose masses depend strongly on the functional and the U, and whose real carriers often hop as small polarons."}}, "run_times": {"this_property": ["r²SCAN+U single point with band energies, 6 runs (16 atoms, 200 k-points, spin-polarised): from 13 s (bands at 1 k-point) to 33 s (bands at 320 k-points) on 16 vCPUs (AMD EPYC), summing to 2.5 min.", "BoltzTraP2, band interpolation and Boltzmann transport (16 atoms, 8 bands, 422 irreducible k-points): 10 s on 4 vCPUs (AMD EPYC).", "Together these used 41 vCPU-minutes."]}}